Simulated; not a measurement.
{"material": "HfO2 with Pb on 6.25% of the cation sites and compensating vacancies on 3.12% of the O sites, stress-free", "wanted": "its permittivity, stiffness and piezoelectric constants", "series": ["HfO2 with 2 X on cation sites and 2 anion vacancies, in a cell of 32 formula units, stress-free: the element X changes", "Fluorite oxides with 2 Pb on cation sites and 2 anion vacancies, in a cell of 32 formula units, stress-free: the host changes", "HfO2 with n Pb on cation sites and n anion vacancies, in a cell of 32 formula units, stress-free: the number n changes"], "method": "Plane-wave PAW DFT in our DFT code, at 0 K, in a neutral periodic cell of 32 formula units, Hf30Pb2O62, with a smooth cutoff centred at 570 eV (510 in HSE06). Structures were searched with the learned potential PET-MAD, and relaxed on the forces of r²SCAN+rVV10. The cations are in one fixed quasi-random arrangement. Vacancies and guest anions are on the lowest sites that a search of each stress-free phase found. The search for the tetragonal phase leans against forms in which Hf and Zr lose their eighth bond, so such a form can lie lower. The cell's edges are relaxed and its angles held, but for the monoclinic one. Values in r²SCAN, PBEsol, LDA and HSE06 are each relaxed again in that functional, on its own lattice. Gaps are between the last filled and the first empty level on four k-points that include Γ, after a search for lower electronic states. Optical permittivities and Born charges are by perturbation theory, on k-points that our DFT code refines. The ions' harmonic response, the stiffness and the Berry phases are by finite differences on the k-point (¼, ¼, ¼), and in HSE06 on those four points.", "definitions": "Permittivities are relative and at fixed strain, stiffnesses are at fixed field, and piezoelectric constants are the proper ones. All are those of one domain, with no part from moving walls, hopping defects or a change of phase. Axes 1, 2 and 3 are x, y and z, which lie along or near each cell's a, b and c. In the polar phase a is the long axis, and c points along the polarisation as counted from the fluorite structure. The tetragonal phase has a cell like the fluorite's, and its fourfold axis is that of its largest shift, which is usually a. d33f is along c, with the plane across it clamped. A mean is a third of the trace. The effective polar frequency is that at which one vibration with all the Born charges' strength would give the ions' part of the permittivity. The shifts are means along axis 3, for a field or a strain along it, and linearity is tested only there. Coordinations are Hoppe's effective ones.", "known_errors": ["Mean errors of r²SCAN+rVV10 against measurements at room temperature, with marks that were set beforehand: monoclinic and polar fluorites' static permittivity, 17% on 4 values (mark 25%); bulk yttria-stabilised zirconia's static permittivity, 21% on 4 values (mark 20%) and 44% on 1 change with doping, which misses; doped tetragonal and cubic films' static permittivity, 41% on 6 values (mark 25%), which misses; yttria-stabilised zirconia's optical permittivity, 9% on 1 value (mark 10%).", "For HfO2 and its alloys alone, the sizes were off by these amounts: static permittivity −31 to +145% (8 values).", "For ZrO2 and its alloys alone, the sizes were off by these amounts: static permittivity −11 to +27% (6 values); optical permittivity +9% (1 value).", "Laboratories differ by up to about half on these permittivities. Stiffnesses, piezoelectric constants, strained films and uncompensated vacancies weren't checked against measurements.", "Against denser k-meshes, in one or two doped cells, the semilocal permittivities, stiffnesses and e33 moved by 0.2% at most, and the shears' e by under 2%, but the one k-point splits tetragonal HfO2's two equal principal values by up to 6%.", "In 16 polar cells VASP, along our DFT code's patterns of shifts, differed on average by 2.9% in the ions' part of ε33, 3.7% in e33 and 0.6% in C33.", "In 3 doped hafnias, the standard deviation between two or three quasi-random arrangements was 0 to 2% in the monoclinic phase's mean static permittivity, 1 to 5% in the polar one's, 18 to 39% in the tetragonal one's and 7 to 43% in e33.", "In 5 doped zirconias, the standard deviation between two or three quasi-random arrangements was 0 to 1% in the monoclinic phase's mean static permittivity, 1 to 10% in the polar one's, 2 to 7% in the tetragonal one's and 3 to 32% in e33."], "doubts": ["Some of these results are doubtful; see the notes after them."], "phases": {"polar orthorhombic (Pca2₁)": {"mean_static_permittivity": {"r²SCAN+rVV10": 21.9, "r²SCAN": 22.7, "PBEsol": 23.3, "LDA": 22.1, "HSE06": 22.0}, "static_permittivity_11_22_33": {"r²SCAN+rVV10": [20.3, 22.4, 23.2], "r²SCAN": [20.9, 23.2, 23.9], "PBEsol": [21.6, 24.1, 24.1], "LDA": [20.5, 23.0, 22.8], "HSE06": [20.3, 22.4, 23.3]}, "mean_optical_permittivity": {"r²SCAN+rVV10": 4.87, "r²SCAN": 4.83, "PBEsol": 5.3, "LDA": 5.33, "HSE06": 4.53}, "e33_C_per_m2": {"r²SCAN+rVV10": -1.29, "r²SCAN": -1.16, "PBEsol": -1.24, "LDA": -1.39, "HSE06": -1.17}, "e31_C_per_m2": {"r²SCAN+rVV10": -1.64, "r²SCAN": -1.88, "PBEsol": -1.59, "LDA": -1.34, "HSE06": -1.9}, "e32_C_per_m2": {"r²SCAN+rVV10": -1.64, "r²SCAN": -1.62, "PBEsol": -1.57, "LDA": -1.56, "HSE06": -1.57}, "e15_C_per_m2": {"r²SCAN+rVV10": -0.24, "r²SCAN": -0.32, "PBEsol": -0.23, "LDA": -0.16, "HSE06": -0.34}, "e24_C_per_m2": {"r²SCAN+rVV10": 0.54, "r²SCAN": 0.53, "PBEsol": 0.58, "LDA": 0.61, "HSE06": 0.45}, "d33_pm_per_V": {"r²SCAN+rVV10": -1.8, "r²SCAN": -1.2, "PBEsol": -1.8, "LDA": -2.4, "HSE06": -1.3}, "d31_pm_per_V": {"r²SCAN+rVV10": -3.0, "r²SCAN": -4.2, "PBEsol": -3.0, "LDA": -1.7, "HSE06": -4.5}, "d32_pm_per_V": {"r²SCAN+rVV10": -2.9, "r²SCAN": -2.7, "PBEsol": -2.9, "LDA": -2.9, "HSE06": -2.5}, "d15_pm_per_V": {"r²SCAN+rVV10": -2.8, "r²SCAN": -3.9, "PBEsol": -2.9, "LDA": -1.7, "HSE06": -4.2}, "d24_pm_per_V": {"r²SCAN+rVV10": 5.9, "r²SCAN": 5.9, "PBEsol": 6.9, "LDA": 6.8, "HSE06": 4.9}, "d33f_pm_per_V": {"r²SCAN+rVV10": -3.59, "r²SCAN": -3.23, "PBEsol": -3.64, "LDA": -3.94, "HSE06": -3.24}, "C11_C22_C33_GPa": {"r²SCAN+rVV10": [363, 355, 358], "r²SCAN": [340, 355, 358], "PBEsol": [344, 338, 339], "LDA": [379, 354, 352], "HSE06": [332, 360, 360]}, "C23_C13_C12_GPa": {"r²SCAN+rVV10": [116, 102, 129], "r²SCAN": [115, 94, 119], "PBEsol": [112, 100, 125], "LDA": [119, 114, 141], "HSE06": [113, 89, 116]}, "C44_C55_C66_GPa": {"r²SCAN+rVV10": [92, 88, 115], "r²SCAN": [90, 82, 111], "PBEsol": [85, 81, 108], "LDA": [89, 91, 117], "HSE06": [91, 79, 110]}, "Hill_bulk_and_shear_moduli_GPa": {"r²SCAN+rVV10": [196, 106], "r²SCAN": [190, 103], "PBEsol": [188, 99], "LDA": [203, 106], "HSE06": [187, 103]}, "gap_eV": {"r²SCAN+rVV10": 3.3, "r²SCAN": 3.33, "PBEsol": 2.85, "LDA": 2.83, "HSE06": 4.05}, "lattice_constants_A": {"r²SCAN+rVV10": [5.262, 5.008, 5.079], "r²SCAN": [5.28, 5.023, 5.097], "PBEsol": [5.26, 5.009, 5.079], "LDA": [5.211, 4.967, 5.032], "HSE06": [5.279, 5.029, 5.1]}, "what_explains_them_in_r²SCAN+rVV10": {"volume_per_cation_site_A3": 33.46, "density_g_per_cm3": 10.485, "by_element": {"Pb": {"coordination": 5.5, "bond_A": 2.416, "bader_charge_e": 1.36, "mean_born_charge_e": 3.36, "shift_against_O_pm_per_MV_per_cm": 0.87, "shift_against_O_pm_per_percent_of_strain": -2.41}, "Hf": {"coordination": 6.6, "bond_A": 2.125, "bader_charge_e": 2.72, "mean_born_charge_e": 5.21, "shift_against_O_pm_per_MV_per_cm": 0.75, "shift_against_O_pm_per_percent_of_strain": -0.97}, "O": {"coordination": 3.3, "bond_A": 2.128, "bader_charge_e": -1.36, "mean_born_charge_e": -2.63}}, "largest_shear_stress_that_the_held_shape_leaves_GPa": 0.4, "anions'_mean_polar_shift_A": 0.283, "vacancies'_and_guest_anions'_sites": [{"what": "anion vacancy", "bonded_sites": ["Hf", "Hf", "Pb"], "nearest_dopant_A": 2.0, "nearest_vacancy_A": 6.9}, {"what": "anion vacancy", "bonded_sites": ["Hf", "Hf", "Pb"], "nearest_dopant_A": 2.0, "nearest_vacancy_A": 6.9}], "effective_polar_frequency_per_cm": 300, "ions'_part_of_the_permittivity_33": {"linear": 18.4, "between fields of ±1 MV/cm": 18.4}, "with_the_ions_clamped": {"e33_C_per_m2": 0.62, "C33_GPa": 425}, "ions'_part_of_e33_C_per_m2": {"linear": -1.91, "between strains of ±0.5%": -1.92}}}, "tetragonal (P4₂/nmc)": {"mean_static_permittivity": {"r²SCAN+rVV10": 27.0, "r²SCAN": 29.0, "PBEsol": 28.7, "LDA": 27.3, "HSE06": 29.5}, "static_permittivity's_principal_values": {"r²SCAN+rVV10": [23.9, 26.9, 30.3], "r²SCAN": [24.8, 29.2, 33.0], "PBEsol": [25.5, 28.5, 32.2], "LDA": [24.5, 26.4, 31.1], "HSE06": [24.8, 29.4, 34.4]}, "mean_optical_permittivity": {"r²SCAN+rVV10": 4.81, "r²SCAN": 4.78, "PBEsol": 5.23, "LDA": 5.25, "HSE06": 4.49}, "Hill_bulk_and_shear_moduli_GPa": {"r²SCAN+rVV10": [212, 81]}, "gap_eV": {"r²SCAN+rVV10": 3.91, "r²SCAN": 3.95, "PBEsol": 3.48, "LDA": 3.41, "HSE06": 4.75}, "lattice_constants_A": {"r²SCAN+rVV10": [5.159, 5.11, 5.099], "r²SCAN": [5.179, 5.123, 5.111], "PBEsol": [5.155, 5.108, 5.099], "LDA": [5.105, 5.064, 5.056], "HSE06": [5.181, 5.125, 5.111]}, "share_of_Hf_and_Zr_with_eight_bonds_of_those_that_vacancies_allow": {"r²SCAN+rVV10": 0.31, "r²SCAN": 0.31, "PBEsol": 0.31, "LDA": 0.36, "HSE06": 0.36}, "what_explains_them_in_r²SCAN+rVV10": {"volume_per_cation_site_A3": 33.6, "density_g_per_cm3": 10.44, "by_element": {"Pb": {"coordination": 6.0, "bond_A": 2.444, "bader_charge_e": 1.41, "mean_born_charge_e": 3.41, "shift_against_O_pm_per_MV_per_cm": 0.96}, "Hf": {"coordination": 6.6, "bond_A": 2.131, "bader_charge_e": 2.73, "mean_born_charge_e": 5.22, "shift_against_O_pm_per_MV_per_cm": 0.91}, "O": {"coordination": 3.4, "bond_A": 2.138, "bader_charge_e": -1.37, "mean_born_charge_e": -2.64}}, "largest_shear_stress_that_the_held_shape_leaves_GPa": 1.2, "anions'_mean_tetragonal_shift_along_a_b_c_A": [0.23, 0.02, 0.08], "vacancies'_and_guest_anions'_sites": [{"what": "anion vacancy", "bonded_sites": ["Hf", "Hf", "Hf", "Pb"], "nearest_dopant_A": 2.1, "nearest_vacancy_A": 5.7}, {"what": "anion vacancy", "bonded_sites": ["Hf", "Hf", "Hf", "Pb"], "nearest_dopant_A": 2.1, "nearest_vacancy_A": 5.7}], "effective_polar_frequency_per_cm": 261, "ions'_part_of_the_permittivity_33": {"linear": 23.1, "between fields of ±1 MV/cm": 23.2}}}, "monoclinic (P2₁/c)": {"mean_static_permittivity": {"r²SCAN+rVV10": 18.4, "r²SCAN": 18.8, "PBEsol": 19.4, "LDA": 18.6, "HSE06": 18.3}, "static_permittivity's_principal_values": {"r²SCAN+rVV10": [15.8, 18.9, 20.4], "r²SCAN": [16.2, 19.3, 20.9], "PBEsol": [16.7, 20.0, 21.7], "LDA": [15.9, 19.1, 20.8], "HSE06": [16.0, 18.7, 20.1]}, "mean_optical_permittivity": {"r²SCAN+rVV10": 4.73, "r²SCAN": 4.69, "PBEsol": 5.13, "LDA": 5.17, "HSE06": 4.4}, "Hill_bulk_and_shear_moduli_GPa": {"r²SCAN+rVV10": [190, 90]}, "gap_eV": {"r²SCAN+rVV10": 3.42, "r²SCAN": 3.43, "PBEsol": 2.97, "LDA": 2.96, "HSE06": 4.1}, "lattice_constants_A": {"r²SCAN+rVV10": [5.302, 5.097, 5.176], "r²SCAN": [5.329, 5.119, 5.179], "PBEsol": [5.305, 5.101, 5.175], "LDA": [5.251, 5.053, 5.137], "HSE06": [5.332, 5.131, 5.175]}, "what_explains_them_in_r²SCAN+rVV10": {"angles_deg": [90.0, 90.0, 98.6], "volume_per_cation_site_A3": 34.58, "density_g_per_cm3": 10.146, "by_element": {"Pb": {"coordination": 4.2, "bond_A": 2.329, "bader_charge_e": 1.34, "mean_born_charge_e": 3.28, "shift_against_O_pm_per_MV_per_cm": 0.94}, "Hf": {"coordination": 6.6, "bond_A": 2.121, "bader_charge_e": 2.71, "mean_born_charge_e": 5.15, "shift_against_O_pm_per_MV_per_cm": 0.53}, "O": {"coordination": 3.3, "bond_A": 2.125, "bader_charge_e": -1.36, "mean_born_charge_e": -2.6}}, "largest_shear_stress_that_the_held_shape_leaves_GPa": 0.4, "vacancies'_and_guest_anions'_sites": [{"what": "anion vacancy", "bonded_sites": ["Hf", "Hf", "Pb"], "nearest_dopant_A": 2.1, "nearest_vacancy_A": 4.7}, {"what": "anion vacancy", "bonded_sites": ["Hf", "Hf", "Pb"], "nearest_dopant_A": 2.0, "nearest_vacancy_A": 4.7}], "effective_polar_frequency_per_cm": 331, "ions'_part_of_the_permittivity_33": {"linear": 14.1, "between fields of ±1 MV/cm": 14.1}}}}, "changes": {"from": "HfO2, stress-free", "the polar phase's mean static permittivity": {"r²SCAN+rVV10": 1.0, "r²SCAN": 1.1, "PBEsol": 1.0, "LDA": 1.0, "HSE06": 1.2, "methods_agree_on_the_sign": "yes"}, "the polar phase's e33, in C/m²": {"r²SCAN+rVV10": 0.11, "r²SCAN": 0.11, "PBEsol": 0.1, "LDA": 0.08, "HSE06": 0.13, "methods_agree_on_the_sign": "yes"}, "the polar phase's d33 with its plane clamped, in pm/V": {"r²SCAN+rVV10": -0.17, "r²SCAN": -0.13, "PBEsol": -0.22, "LDA": -0.3, "HSE06": -0.13, "methods_agree_on_the_sign": "yes"}, "the tetragonal phase's mean static permittivity": {"r²SCAN+rVV10": -52.6, "r²SCAN": -93.1, "PBEsol": -56.7, "LDA": -28.9, "HSE06": -51.8, "methods_agree_on_the_sign": "yes"}, "the monoclinic phase's mean static permittivity": {"r²SCAN+rVV10": 1.1, "r²SCAN": 1.2, "PBEsol": 1.2, "LDA": 1.1, "HSE06": 1.3, "methods_agree_on_the_sign": "yes"}}, "r²SCAN+rVV10_structure_of_the_polar_phase": {"cell_A": [[10.524, 0.0, 0.0], [0.0, 10.016, 0.0], [0.0, 0.0, 10.158]], "fractional_positions": {"Pb": "0.0072 0.0307 0.0042; 0.7478 0.5241 0.7492", "Hf": "0.9813 0.9879 0.5016; 0.0163 0.7566 0.7537; 0.0189 0.7545 0.2474; 0.9841 0.4812 0.9976; 0.9815 0.4919 0.5023; 0.0113 0.2611 0.7457; 0.0114 0.2642 0.2675; 0.7677 0.9818 0.7477; 0.7673 0.9926 0.2499; 0.7448 0.7642 0.0162; 0.7325 0.7618 0.4924; 0.7682 0.4889 0.2510; 0.7311 0.2546 0.9982; 0.7315 0.2572 0.5041; 0.4853 0.9849 0.9967; 0.4811 0.9901 0.4972; 0.5011 0.7614 0.7400; 0.5160 0.7549 0.2474; 0.4895 0.4881 0.0025; 0.4833 0.4853 0.5003; 0.5163 0.2525 0.7486; 0.5183 0.2552 0.2506; 0.2596 0.9877 0.7522; 0.2663 0.9863 0.2517; 0.2349 0.7521 0.0000; 0.2293 0.7555 0.4990; 0.2666 0.4895 0.7471; 0.2670 0.4870 0.2477; 0.2495 0.2609 0.9909; 0.2331 0.2553 0.4991", "O": "0.8559 0.8340 0.8659; 0.8809 0.8457 0.6218; 0.8677 0.8543 0.3740; 0.8832 0.8482 0.1290; 0.9527 0.5821 0.8223; 0.8161 0.5901 0.5395; 0.9385 0.5813 0.3112; 0.8163 0.5818 0.0627; 0.8796 0.3299 0.8859; 0.8788 0.3566 0.6269; 0.8672 0.3511 0.3803; 0.8860 0.3476 0.1319; 0.9345 0.0789 0.7885; 0.8101 0.0813 0.5610; 0.9354 0.0871 0.3150; 0.8019 0.0870 0.0727; 0.6144 0.8640 0.8750; 0.6277 0.8912 0.6253; 0.6135 0.8926 0.3738; 0.6330 0.8948 0.1265; 0.5690 0.6554 0.5719; 0.6855 0.6622 0.3095; 0.5726 0.6564 0.0659; 0.6065 0.3745 0.8833; 0.6233 0.3863 0.6230; 0.6187 0.3947 0.3754; 0.6359 0.3907 0.1276; 0.6778 0.1436 0.8231; 0.5644 0.1545 0.5690; 0.6823 0.1590 0.3218; 0.5572 0.1547 0.0725; 0.3641 0.8525 0.8727; 0.3766 0.8552 0.6226; 0.3660 0.8494 0.3739; 0.3889 0.8528 0.1215; 0.4494 0.5865 0.8189; 0.3207 0.5902 0.5713; 0.4341 0.5840 0.3158; 0.3182 0.5817 0.0683; 0.3688 0.3563 0.8709; 0.3797 0.3499 0.6237; 0.3661 0.3520 0.3734; 0.3867 0.3512 0.1234; 0.4279 0.0861 0.8215; 0.3125 0.0869 0.5702; 0.4316 0.0877 0.3205; 0.3037 0.0833 0.0668; 0.1186 0.8855 0.8769; 0.1295 0.8948 0.6256; 0.1154 0.8914 0.3776; 0.1466 0.8742 0.1350; 0.1929 0.6596 0.8157; 0.0675 0.6575 0.5716; 0.1857 0.6533 0.3237; 0.0734 0.6438 0.0740; 0.1248 0.3924 0.8763; 0.1334 0.3926 0.6262; 0.1183 0.3963 0.3772; 0.1328 0.3601 0.1239; 0.1773 0.1554 0.8250; 0.0621 0.1639 0.5586; 0.1805 0.1564 0.3148"}}, "notes_on_the_results": {"doubts": ["In every method the tetragonal cell has distorted with the cell's own period, and only 31 to 36% of the Hf and Zr that could have eight bonds keep them. That can halve its permittivity."]}, "run_times": ["one phase's search with PET-MAD, and its r²SCAN+rVV10 relaxations in our DFT code, 6 runs (94 atoms): 451 to 6,026 s each on 8 vCPUs (AMD EPYC).", "r²SCAN+rVV10 relaxations and responses to fields and strains, for 3 phases, in our DFT code (94 atoms): 6,837 s on 16 vCPUs (Intel Xeon).", "the phases relaxed again in r²SCAN, in our DFT code, with steps from PET-MAD (94 atoms): 293 s on 8 vCPUs (AMD EPYC).", "r²SCAN relaxations and responses to fields and strains, for 3 phases, in our DFT code (94 atoms): 4,608 s on 16 vCPUs (Intel Xeon).", "the phases relaxed again in PBEsol, in our DFT code, with steps from PET-MAD (94 atoms): 195 s on 8 vCPUs (AMD EPYC).", "PBEsol relaxations and responses to fields and strains, for 3 phases, in our DFT code (94 atoms): 2,821 s on 16 vCPUs (Intel Xeon).", "the phases relaxed again in LDA, in our DFT code, with steps from PET-MAD (94 atoms): 250 s on 8 vCPUs (AMD EPYC).", "LDA relaxations and responses to fields and strains, for 3 phases, in our DFT code (94 atoms): 1,213 s on 16 vCPUs (AMD EPYC).", "HSE06 relaxations and responses to fields and strains, for 3 phases, in our DFT code (94 atoms): 564 s on one H200."]}